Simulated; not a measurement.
{"formula": "Cs2MgS2", "space_group": "Ibam", "property": "effective masses", "method": {"name": "r²SCAN+rVV10 without spin–orbit coupling or phonons, as the bare bands' conductivity masses, averaged over each edge's carriers at 300 K", "program": "The DFT code and BoltzTraP2 26.3.1", "known_error": "In our tests against HSE06 with spin–orbit coupling, r²SCAN's mean masses were 8% off for the electrons of 12 semiconductors and 13% off for the holes of nine, which were mostly too light."}, "notes": ["A carrier's mass is the harmonic mean over directions.", "The distance to the next band is the least at one k-point, among the states within 0.1 eV of the edge.", "Coordinates of k are in the reciprocal axes of the conventional cell.", "The remaining notes are on the crystal's structure and ground state.", "The gap in r²SCAN+rVV10 is typically 20 to 30% too narrow, by our tests."], "values": {"electron_mass_mₑ": 0.34, "electron_masses_by_direction_mₑ": {"along c": 0.33, "along a": 0.34, "along b": 0.36}, "electron_density_of_states_mass_mₑ": 0.35, "effective_density_of_conduction_states_at_300_K_per_cm3": 5.3e+18, "conduction_bottom_at": "Γ", "distance_to_the_next_conduction_band_eV": 0.49, "hole_mass_mₑ": 1.7, "hole_masses_by_direction_mₑ": {"along b": 1.3, "along c": 1.6, "along a": 2.8}, "hole_density_of_states_mass_mₑ": 1.6, "effective_density_of_valence_states_at_300_K_per_cm3": 5.2e+19, "valence_top_at": "zone-boundary point k = (0, 1, 0)", "distance_to_the_next_valence_band_eV": 0.24}, "structure": {"cell": {"a": 7.344, "b": 13.801, "c": 6.482}, "sites": [["Cs", "8j", 0.1548, 0.3489, 0], ["Mg", "4a", 0, 0, 0.25], ["S", "8j", 0.1788, 0.0956, 0]], "relaxed_in": "r²SCAN+rVV10", "starting_structure": "a calculated one, made by putting other elements into a structure from the Materials Project or the Crystallography Open Database and relaxing it with the learned potential PET-OMat"}, "ground_state": {"method": "r²SCAN+rVV10", "program": "dft", "energy_above_hull_meV_per_atom": 0, "magnetic_order": "none"}, "run_times": {"this_property": ["r²SCAN+rVV10 single point with band energies (10 atoms, 32 k-points, bands at 32 k-points): 14 s on 4 vCPUs (AMD EPYC).", "r²SCAN+rVV10 single point with band energies, 5 runs (10 atoms, 32 k-points): from 5 s (bands at 68 k-points) to 16 s (bands at 151 k-points) on 16 vCPUs, summing to 52 s.", "BoltzTraP2, band interpolation and Boltzmann transport (10 atoms, 5 bands, 382 irreducible k-points): 8 s on 4 vCPUs (Intel Xeon).", "Together these used 15 vCPU-minutes."]}}